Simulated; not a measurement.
{"formula": "La3RhIrPtSn3", "space_group": "P-6", "property": "orbital make-up of the electronic states", "method": {"name": "r²SCAN, with Löwdin's projections of the states", "program": "our DFT code", "known_error": "In our tests on 61 crystals, our DFT code and VASP agreed within 0.05 eV on a centre and 1 point on a share nine times in ten, but another choice of orbitals often changes a share by 10 to 60% of itself, and typically moves a centre by 0.1 eV, or by 0.3 for an early metal's d and 0.7 for a metal's p."}, "notes": ["Our DFT code projects the states on free atoms' orbitals, made orthogonal by Löwdin's method, and our own script averages over energy, so counts and shares are approximate.", "A shell's centre is the mean energy of the middle 80% of its filled states, over all its element's atoms, and its marks are the means around their 10% and 90% points. Its count includes its share of the bonds, so a formally empty shell has one too.", "Energies are from the Fermi level, and states are counted down to −12 eV, or −17 for La 5d, Sn 5s and Sn 5p. A shell may have gaps between its marks, so its centre is a mean and needn't be a level. Weight in a distant band can pull a mark far out, and the centre too.", "Densities of states are of both spins, and are converged to about 5%, except beside narrow peaks and in dips. Those at the Fermi level are averaged over about 0.1 eV, so beside a steep edge they take in its tail.", "The rest of the states lies in shells that aren't named, such as most elements' outer s, or in no orbital, as between the atoms. Most metals' empty p shells aren't projected on, so their neighbours' counts and shares take in part of that weight.", "The d shell of La is wide enough to take in part of the neighbours' states, so its weight in the filled states and at the Fermi level can be too high.", "The f shell of La is empty in the free atom, so its count is mixed in from other states, and its weight in the filled states and at the Fermi level depends much on the projection.", "These states are calculated without spin–orbit coupling, which would split Ir 5d, Pt 5d and Sn 5p."], "values": {"filled_shells": {"La 5d": {"electrons_per_atom": 2.2, "centre_eV": -2.54, "lower_mark_eV": -6.2, "upper_mark_eV": -0.3}, "La 4f": {"electrons_per_atom": 0.2, "centre_eV": -1.76, "lower_mark_eV": -3.7, "upper_mark_eV": -0.2}, "Rh 4d": {"electrons_per_atom": 8.4, "centre_eV": -2.31, "lower_mark_eV": -3.8, "upper_mark_eV": -1.1}, "Ir 5d": {"electrons_per_atom": 8.1, "centre_eV": -2.24, "lower_mark_eV": -3.3, "upper_mark_eV": -1.1}, "Pt 5d": {"electrons_per_atom": 9.0, "centre_eV": -3.24, "lower_mark_eV": -4.0, "upper_mark_eV": -2.1}, "Sn 5s": {"electrons_per_atom": 1.3, "centre_eV": -7.48, "lower_mark_eV": -9.1, "upper_mark_eV": -3.4}, "Sn 5p": {"electrons_per_atom": 2.7, "centre_eV": -2.66, "lower_mark_eV": -6.1, "upper_mark_eV": -0.4}}, "states_at_the_fermi_level_per_eV_per_atom": 0.51, "mean_states_per_eV_per_atom_in_ranges_from_the_fermi_level": {"−1.5 to 0 eV": 0.66, "−0.3 to 0 eV": 0.77, "0 to 0.3 eV": 0.37, "0 to 1.5 eV": 0.44}, "shares_at_the_fermi_level_percent": {"La 5d": 34, "Sn 5p": 29, "Ir 5d": 9, "Rh 4d": 9, "La 4f": 5, "Pt 5d": 4, "Sn 5s": 1, "the rest": 9}, "states_at_the_fermi_level_per_eV_per_atom_of_its_element": {"La 5d": 0.53, "La 4f": 0.075, "Rh 4d": 0.42, "Ir 5d": 0.43, "Pt 5d": 0.18, "Sn 5s": 0.018, "Sn 5p": 0.44}}, "structure": {"cell": {"a": 7.591, "c": 4.209}, "sites": [["La", "3j", 0.0061, 0.4202, 0], ["Rh", "1a", 0, 0, 0], ["Ir", "1d", "1/3", "2/3", 0.5], ["Pt", "1f", "2/3", "1/3", 0.5], ["Sn", "3k", 0.0031, 0.7577, 0.5]], "relaxed_in": "r²SCAN", "starting_structure": "a calculated one from the Open Quantum Materials Database"}, "ground_state": {"method": "r²SCAN", "program": "our DFT code", "energy_above_hull_meV_per_atom": 0, "magnetic_order": "none"}, "notes_on_the_results": {"notes": ["Within 1.5 eV of the Fermi level the density of states, per eV and atom and averaged over about 0.1 eV, is highest (0.84) at −0.70 eV. Within 1.5 eV of the Fermi level it is lowest (0.24) at +0.50 eV."]}, "run_times": {"this_property": ["Our DFT code, r²SCAN single point with density of states (9 atoms, 324 k-points, 1,600-point k-mesh for the density of states): 34 s on 16 vCPUs (AMD EPYC)."]}}